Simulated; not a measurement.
{"formula": "Mg2Rh3Ga5", "space_group": "C2/c", "property": "plasma frequency and Fermi velocity", "method": {"name": "r²SCAN", "program": "The DFT code and BoltzTraP2 26.3.1", "known_error": "In our tests on 28 metals, its plasma frequencies missed the measured ones by 13% in the median and were mostly too high, most of all in the magnets Fe and FeSn, at 1.7 and 2.6 times the measured."}, "notes": ["BoltzTraP2 interpolated the bands from 4421 irreducible k-points. The sums over the Fermi surface are at 300 K, without spin–orbit coupling. The plasma frequency is Drude's, unscreened. All electrons are taken to have one mean free path λ, which isn't calculated. Correlations that make electrons heavier are left out."], "structure": {"cell": {"a": 9.913, "b": 12.021, "c": 5.454, "beta": 103.91}, "sites": [["Mg", "8f", 0.1124, 0.2188, 0.0729], ["Rh", "4e", 0, 0.4847, 0.25], ["Rh", "8f", 0.1572, 0.1451, 0.5694], ["Ga", "4e", 0, 0.0011, 0.25], ["Ga", "8f", 0.1236, 0.3469, 0.5962], ["Ga", "8f", 0.2213, 0.4561, 0.0546]], "relaxed_in": "r²SCAN", "starting_structure": "a calculated one from the Alexandria database"}, "values": {"plasma_frequency_eV": 3.38, "rms_fermi_velocity_1e5_m_per_s": 4.34, "resistivity_times_mean_free_path_1e-16_ohm_m2": 20.5, "lowest_plasma_frequency_eV": 2.42, "highest_plasma_frequency_eV": 4.25, "resistivity_times_mean_free_path_along_best_axis_1e-16_ohm_m2": 14.4, "resistivity_times_mean_free_path_along_worst_axis_1e-16_ohm_m2": 35.4}, "ground_state": {"method": "r²SCAN", "program": "dft", "energy_above_hull_meV_per_atom": 90, "magnetic_order": "none"}, "notes_on_the_results": {"notes": ["The plasma frequency is 4.25 eV at 7° from [101], 3.20 along b and 2.42 at 25° from c, with a root mean square of 3.38. On their own k-mesh, these sums have 0.37 states per eV and atom at the Fermi level.", "The resistivity times λ is 14.4 × 10⁻¹⁶ Ω m² at 10° from [101], 20.6 along b and 35.4 at 24° from [10−1], with a harmonic mean of 20.5."]}, "run_times": {"this_property": ["r²SCAN single point with band energies, 14 runs (20 atoms, 144 k-points): from 29 s (bands at 72 k-points) to 2.7 min (bands at 884 k-points) on 16 vCPUs (Intel Xeon), summing to 21 min.", "BoltzTraP2, band interpolation and Boltzmann transport, 4 runs (20 atoms): from 3 s (6 bands, 72 irreducible k-points) to 12 s (7 bands, 1,642 irreducible k-points) on 4 vCPUs (Intel Xeon), summing to 26 s.", "BoltzTraP2, band interpolation and Boltzmann transport (20 atoms, 7 bands, 4,421 irreducible k-points): 57 s on 32 vCPUs (AMD EPYC).", "Together these used 6.1 vCPU-hours."]}}